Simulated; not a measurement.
{"formula": "Sc2SI2", "space_group": "R-3m", "property": "relaxed structure and formation energy", "method": {"name": "r²SCAN+rVV10", "program": "our DFT code", "known_error": "On layered crystals in our tests, it missed measured formation enthalpies by 0.08 eV per atom and volumes by 1.9% on average. Its competing phases and elements may have used any of our builds. Put on one zero, their energies agreed within 0.13 meV per atom in nine of ten, but about one magnetic run in fifty ended in another state."}, "notes": ["A learned potential took the relaxation's first steps, and DFT finished it. No distortion of lower symmetry was looked for, except any that an order of spins or orbitals brings, so the crystal may be unstable against one.", "The values with spin–orbit coupling rest on a further run, with no atom moved. All the others leave it out. In our tests on six compounds, our DFT code and VASP differed by 0.01 eV per atom on average in the coupling's effect on the formation energy.", "The hull is built from a list of measured and predicted phases of these elements, in the same method. Most of those were relaxed by a learned potential and then loosely by DFT, which in a few left the potential's cell as it was.", "In our tests the cohesive energies of 22 transition metals missed by 0.4 eV per atom on average, and a compound carries its elements' errors in proportion.", "The states at the Fermi level are averaged over about 0.1 eV.", "Our list of phases has no other structure of this formula, so none was compared."], "values": {"formation_energy_eV_per_atom": -1.702, "energy_above_hull_meV_per_atom": 0, "cohesive_energy_eV_per_atom": 4.58, "band_gap_eV": 0.0, "states_at_fermi_level_per_eV_per_atom": 0.29, "unenhanced_sommerfeld_coefficient_mJ_per_K2_per_mol_of_atoms": 0.67, "density_g_per_cm3": 4.78, "volume_Å3_per_atom": 26.11, "magnetic_order": "none", "formation_energy_with_spin_orbit_eV_per_atom": -1.692, "band_gap_with_spin_orbit_eV": 0.0, "states_at_fermi_level_with_spin_orbit_per_eV_per_atom": 0.28, "dimensions_of_bonding": 2, "is_polar": false, "nearest_neighbours_Å": {"Sc–S": 2.58, "Sc–I": 2.96}, "neighbours": {"Sc": "3 S at 2.58 Å, 3 I at 2.96 Å and 3 Sc at 3.41 Å [ScS₃I₃ octahedron, angles 82 to 97°]", "S": "6 Sc at 2.58 Å", "I": "3 Sc at 2.96 Å"}, "lowest_mixture_of_other_formulas": [{"formula": "Sc7SI12", "space_group": "R-3", "share_of_atoms": 0.667, "formation_energy_eV_per_atom": -1.431, "structure_is_from": "Alexandria"}, {"formula": "ScS", "space_group": "P6_3/mmc", "share_of_atoms": 0.333, "formation_energy_eV_per_atom": -2.165, "structure_is_by_analogy": true}], "energy_above_that_mixture_meV_per_atom": -27}, "structure": {"cell": {"a": 3.883, "c": 29.995}, "sites": [["Sc", "6c", 0, 0, 0.3762], ["S", "3a", 0, 0, 0], ["I", "6c", 0, 0, 0.226]], "relaxed_in": "r²SCAN+rVV10", "before_relaxation": {"source": "a calculated one, made by putting other elements into a structure from the Materials Project or the Crystallography Open Database and relaxing it with the learned potential PET-OMat", "space_group": "R-3m", "cell": {"a": 3.902, "c": 31.562}, "sites": [["Sc", "6c", 0, 0, 0.3742], ["S", "3a", 0, 0, 0], ["I", "6c", 0, 0, 0.2305]]}}, "notes_on_the_results": {"notes": ["Through its 3 S and 3 I, Sc shares edges with 9 Sc, and corners with 3 Sc (Sc–S–Sc 180°).", "The strongest bonds, judged by their lengths, form layers, and the shortest contact between those is I–I at 4.20 Å.", "The formation energy is relative to hcp Sc (ferromagnetic in r²SCAN+rVV10, unlike the real metal; the moments lower that metal by about 40 meV per Sc atom), orthorhombic S₈ and solid I₂.", "No lower state came from starting with parallel spins.", "It has no gap, as the valence and conduction bands overlap, by at least 0.59 eV.", "With spin–orbit coupling it has no gap, as the valence and conduction bands overlap by at least 0.59 eV. Without it there is none, as they overlap by at least 0.59 eV. The two overlaps come from different k-points, so a change in them needn't all be the coupling's."]}, "run_times": {"relaxation_and_ground_state": ["Our DFT code, r²SCAN+rVV10 single point, 4 runs (5 atoms): from 8 s (338 k-points, light settings) to 13 s (338 k-points, spin-polarised, light settings) on 4 vCPUs (Intel Xeon), summing to 46 s.", "Our DFT code, r²SCAN+rVV10 relaxation, 2 runs (5 atoms, 6 steps): 12 s (432 k-points) and 21 s (784 k-points) on 16 vCPUs (Intel Xeon).", "Our DFT code, r²SCAN+rVV10 single point with band energies, 2 runs (5 atoms, 432 k-points): 3 s (bands at 208 k-points) and 12 s (bands at 596 k-points) on 16 vCPUs.", "Our DFT code, r²SCAN+rVV10 single point with band energies, 2 runs (5 atoms, 432 k-points): 8 s (bands at 8 k-points) and 12 s (bands at 19 k-points) on 4 vCPUs (Intel Xeon).", "Our DFT code, r²SCAN+rVV10 single point with density of states (5 atoms, 169 k-points, 1,352-point k-mesh for the density of states): 15 s on 4 vCPUs (Intel Xeon).", "Our DFT code, r²SCAN+rVV10+SOC single point with density of states (5 atoms, 169 k-points, 1,352-point k-mesh for the density of states): 18 s on 16 vCPUs (Intel Xeon).", "Our DFT code, r²SCAN+rVV10+SOC single point with band energies (5 atoms, 169 k-points, bands at 10 k-points): 5 s on 16 vCPUs (Intel Xeon).", "Together these used 24 vCPU-minutes."]}}